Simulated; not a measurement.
{"fragment": "CHCHCCO", "formula": "C4H2O", "face": "Ru(10-15)", "about": "Part of a network of reactions for the thermal atomic layer deposition of Ru on itself. The slab was cut from the crystal at rev-vdW-DF2's lattice (a = 2.711, c = 4.276 Å), and is 7.2 Å thick, with its lowest 50% of atoms held. It has narrow (0001) terraces, between steps of both close-packed sorts. In rev-vdW-DF2's tests of this slab with Cl, CO and an adatom, a finer k-mesh than the energies' moved an energy of adsorption by up to 0.01 eV (0.6%), a wider cell (where the site was the same) by 0.01 eV (0.6%), and more held layers by 0.13 eV (7.0%), where the percentages are of those energies' mean size.", "method": "Plane-wave PAW DFT. rev-vdW-DF2 made the structures and vibrations, from starts that learned potentials proposed, and r²SCAN+rVV10, optB88-vdW and RPBE are single points on those structures. optB88-vdW is close kin to rev-vdW-DF2, so their agreement shows little, and RPBE has no dispersion, so it binds large fragments too weakly. A star marks what is adsorbed. Each fragment is alone in its cell on a clean face, where a film that grows is crowded and rough. Energies are electronic, with no zero-point energy unless they say so. The slab is Ru80, with its lowest 40 atoms held, in a cell of 1.35 nm² by 22.5 Å, with a dipole correction. Its k-mesh is 2×2 shifted for structures and 3×3 for energies, which are extrapolated from a Gaussian smearing of 0.2 eV. Each energy had a search for lower electronic states. rev-vdW-DF2's also tested for a magnet, and the other methods have spin only where it found one. Free molecules and solids were relaxed in rev-vdW-DF2 too, in cells and meshes of their own, and each method has one cutoff for them and the slab. Atoms count as bonded within 1.22 times the sum of their covalent radii plus 0.1 Å, and hollows of different stacking aren't told apart. Wavenumbers are with the slab held still, so by the reduced mass the stretch of a bond to one of its atoms is too low, by up to about half where that atom is much the lighter.", "search": "The learned potential PET-MAD relaxed 112 starts, which were made by docking it at random sites. It then tried 96 changes to the lowest. Another learned potential relaxed 144 more starts. DFT relaxed 5 of the proposed structures.", "known_errors": ["Against 9 binding energies of H, O and small molecules on Ru, Rh and Ir, derived from measurements, the mean absolute error was 0.33 eV (29% of the mean size) in rev-vdW-DF2, 0.49 (43%) in r²SCAN+rVV10, 0.33 (29%) in optB88-vdW and 0.29 (25%) in RPBE. In rev-vdW-DF2, all of them were too strong. RPBE's error is mostly that of NH₃ and two alkanes, which it binds too weakly or not at all. In rev-vdW-DF2, 7 differences between them of over 0.2 eV (0.61 on average) were 25% off, and 100% had the right sign. So rev-vdW-DF2 missed our pass mark (0.2 eV and 25%, with differences under 50% off and 85% right in sign). Trends between faces are barely tested. No measured case had a halogen, a precursor or a large ligand, or was on Mo or a compound.", "A random 75 early fragments were searched again, about three times as hard and from another seed. In rev-vdW-DF2 that found a state over 0.1 eV lower (3% of a mean formation energy) in 6 of them, by at most 0.8 eV. The larger ones among them had had about 50 to 65 starts on PET-MAD, where later ones have 112."], "first_starts_that_became_something_else_on_PET-MAD": {"CHCHC* + CO*": 2, "CHCCCO* + H*": 1, "cyclo[CCCHCHO]*": 1, "CCHCCO* + H*": 1}, "formation_energy_eV": {"reaction": "4 CH4(g) + H2O(g) → CHCHCCO* + 8 H2(g)", "rev-vdW-DF2": 3.67, "r²SCAN+rVV10": 4.08, "optB88-vdW": 3.82, "RPBE": 5.58, "range": "1.91 eV, 45% of their mean size (0.41 eV without RPBE)", "signs": "agree"}, "in_rev-vdW-DF2": {"bonded": "C to 2 Ru (×3); C to 1 Ru; O to 2 Ru", "bonds_to_the_slab_Å": {"C1–Ru(s)": [2.07, 2.21], "C3–Ru(s)": [2.31], "C5–Ru(s)": [1.99, 2.38], "C6–Ru(s)": [2.17, 2.17], "O7–Ru(s)": [2.14, 2.16]}, "own_bonds_Å": {"C1–H2": 1.11, "C1–C3": 1.43, "C3–H4": 1.1, "C3–C5": 1.44, "C5–C6": 1.42, "C6–O7": 1.36}, "bader_charge_e": -1.29, "bader_charges_e": {"C1": -0.33, "H2": 0.02, "C3": -0.06, "H4": 0.05, "C5": -0.27, "C6": 0.31, "O7": -1.01}, "work_function_eV": {"clean": 4.87, "with_it": 4.76}, "d_band_centre_of_the_bonded_atoms_when_clean_eV": -1.45, "largest_move_of_a_slab_atom_Å": 0.15, "wavenumbers_cm-1": "177 226 249 299 333 378 397 446 464 554 718 738 867 874 1005 1095 1177 1269 1370 2874 3000", "poses_and_their_eV_above_it_on_the_structures_mesh": [["C to 2 Ru (×3); C to 1 Ru; O to 2 Ru", 0.0], ["C to 2 Ru (×3); C to 1 Ru; O to 1 Ru", 0.1], ["C to 3 Ru; C to 1 Ru; C to 2 Ru (×2); O to 2 Ru", 0.1], ["C to 2 Ru (×2); C to 1 Ru; C to 3 Ru; O to 1 Ru", 0.27], ["C to 2 Ru; C to 1 Ru; C to 3 Ru (×2); O to 1 Ru", 0.45]], "structure_Å": "C1 0.00 0.00 1.33; H2 -0.39 0.71 2.09; C3 1.42 -0.18 1.37; H4 2.05 0.43 2.04; C5 2.01 -1.21 0.56; C6 3.27 -1.80 0.29; O7 4.37 -1.75 1.09; Ru(s) 0.69 0.58 -0.69; Ru(s) -1.27 -1.00 0.04; Ru(s) 3.07 -0.55 -1.47; Ru(s) 0.91 -2.19 -0.78; Ru(s) 3.35 -3.22 -1.34; Ru(s) 5.41 -0.30 -0.11; Ru(s) 5.66 -3.00 -0.10"}, "run_times": ["a search for a fragment's poses with the learned potential PET-MAD (87 atoms): 554 s on 16 vCPUs (AMD EPYC).", "relaxations with a learned potential, and not DFT (87 atoms): 35 s on one shared H100.", "rev-vdW-DF2 relaxation of a slab, 6 runs (80 to 87 atoms): 45 to 517 s each on 16 vCPUs (AMD EPYC, Intel Xeon).", "rev-vdW-DF2 single point on a slab, with a search for lower electronic states, 4 runs (80 to 87 atoms): 29 to 893 s each on 16 vCPUs (AMD EPYC, Intel Xeon).", "r²SCAN+rVV10 single point on a slab, with a search for lower electronic states, 2 runs (80 to 87 atoms): 156 to 730 s each on 16 vCPUs (AMD EPYC, Intel Xeon).", "optB88-vdW single point on a slab, with a search for lower electronic states, 2 runs (80 to 87 atoms): 54 to 56 s each on 16 vCPUs (AMD EPYC).", "RPBE single point on a slab, with a search for lower electronic states, 2 runs (80 to 87 atoms): 37 to 59 s each on 16 vCPUs (AMD EPYC).", "rev-vdW-DF2 force constants of an adsorbate by finite differences in the DFT code, 2 runs (87 atoms): 362 to 476 s each on 16 vCPUs (AMD EPYC)."]}